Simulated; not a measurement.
{"formula": "Y2Rh3Sn5", "space_group": "Cmc2_1", "property": "plasma frequency and Fermi velocity", "method": {"name": "r²SCAN", "program": "The DFT code and BoltzTraP2 26.3.1", "known_error": "In our tests on 28 metals, its plasma frequencies missed the measured ones by 13% in the median and were mostly too high, most of all in the magnets Fe and FeSn, at 1.7 and 2.6 times the measured."}, "notes": ["BoltzTraP2 interpolated the bands from 651 irreducible k-points. The sums over the Fermi surface are at 300 K, without spin–orbit coupling. The plasma frequency is Drude's, unscreened. All electrons are taken to have one mean free path λ, which isn't calculated. Correlations that make electrons heavier are left out."], "values": {"plasma_frequency_eV": 3.19, "rms_fermi_velocity_1e5_m_per_s": 4.49, "resistivity_times_mean_free_path_1e-16_ohm_m2": 23.1, "lowest_plasma_frequency_eV": 1.42, "highest_plasma_frequency_eV": 4.82, "resistivity_times_mean_free_path_along_best_axis_1e-16_ohm_m2": 10.7, "resistivity_times_mean_free_path_along_worst_axis_1e-16_ohm_m2": 97.3}, "structure": {"cell": {"a": 4.409, "b": 26.391, "c": 7.224}, "sites": [["Y", "4a", 0, 0.0244, 0], ["Y", "4a", 0, 0.3281, 0.0193], ["Rh", "4a", 0, 0.1063, 0.7446], ["Rh", "4a", 0, 0.2776, 0.5276], ["Rh", "4a", 0, 0.4494, 0.7784], ["Sn", "4a", 0, 0.0963, 0.3747], ["Sn", "4a", 0, 0.2051, 0.8131], ["Sn", "4a", 0, 0.2103, 0.2403], ["Sn", "4a", 0, 0.3801, 0.4928], ["Sn", "4a", 0, 0.4526, 0.1617]], "relaxed_in": "r²SCAN", "starting_structure": "a measured one from the Crystallography Open Database"}, "ground_state": {"method": "r²SCAN", "program": "dft", "energy_above_hull_meV_per_atom": 0, "magnetic_order": "none"}, "notes_on_the_results": {"notes": ["The plasma frequency is 4.82 eV along a, 2.30 along c and 1.42 along b, with a root mean square of 3.19.", "The resistivity times λ is 10.7 × 10⁻¹⁶ Ω m² along a, 38.0 along c and 97.3 along b, with a harmonic mean of 23.1."]}, "run_times": {"this_property": ["r²SCAN single point with band energies, 7 runs (20 atoms, 120 k-points): from 37 s (bands at 62 k-points) to 3.4 min (bands at 651 k-points) on 16 vCPUs (AMD EPYC), summing to 11 min.", "BoltzTraP2, band interpolation and Boltzmann transport, 4 runs (20 atoms, 10 bands): from 3 s (62 irreducible k-points) to 6 s (651 irreducible k-points) on 4 vCPUs (AMD EPYC), summing to 15 s.", "Together these used 3.0 vCPU-hours."]}}